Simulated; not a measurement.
{"property": "migration barrier, by several methods", "host": "ZnS", "host_structure": "zinc-blende", "defect": "interstitial Hf", "charge": 2, "unpaired_electrons": 0, "definition": "The highest point of the lowest path that was found on which the guest can travel without end in at least one direction, counted from the defect's lowest form (a form is a relaxed local minimum), at a fixed charge and spin. As for diffusion in equilibrium, the path needn't pass through that form, though a guest that starts there has to get out of it first. The guest may take a host atom's site while that atom stays beside it (within 3.3 Å for the lowest form, unless the path has a lower one, and about 4.7 Å on the way, or 0.3 Å more in the larger cell). It leaves out the energy to form the defect, and any trapping at others. That path is r²SCAN's, for travel in all three dimensions. A rough first look in r²SCAN tried the charges +4, +3, +2, +1 and 0. This one was taken as the lowest of those over part of the gap. It needn't be the stable one at a given Fermi level.", "in_every_method": "The structures are r²SCAN's, in fixed supercells on the host's r²SCAN lattice, and the other methods' values are at those. A method shares the doubts of those that it builds on. There is no zero-point, thermal or spin–orbit term, and the two functionals have no added dispersion term. The values are for supercells with no spin polarisation, and a state with opposite moments on two parts of the defect can be lower. A charged cell has a uniform background, and no correction, which would nearly cancel in a barrier.", "check_against_measurements": "Only the two functionals were set against measurements of anything like this defect. The search can miss a lower form or path, which no later method would mend, and a measured barrier can include trapping or be along a harder direction.", "methods": [{"method": "r²SCAN", "program": "dft", "how": "Plane-wave PAW DFT, on the host's r²SCAN lattice, with the supercell fixed and all atoms free. Forms were relaxed from many starts and joined by climbing-image elastic bands, in r²SCAN at 420 eV, in 64 sites with 2×2×2 k-points. The search then went on from its low forms and hops in 216 sites with one mean-value k-point. In all it took 112 relaxations and 66 bands in r²SCAN. r²SCAN's barrier is from single points on the deciding structures, at 520 eV with 2×2×2 k-points. Those runs were made earlier, and aren't among the times below.", "known_error": "It missed 10 loosely measured barriers of interstitials, most in nitrides, by 0.43 eV on average (at worst 1.15 too low).", "barrier_eV": 0.76}, {"method": "HSE06", "program": "dft", "how": "r²SCAN's value, plus the change from r²SCAN to HSE06 in self-consistent single points, in 64 sites at 520 eV with 2×2×2 k-points.", "known_error": "With its own structures it did about as well as r²SCAN on those.", "barrier_eV": 0.72}, {"method": "RPA+ on r²SCAN's orbitals", "program": "dft", "how": "r²SCAN's value, plus the change from r²SCAN to exact exchange with random-phase correlation and a local short-range correction, evaluated once on r²SCAN's orbitals. That is for the whole cell of 64 sites at 500 eV, without the cores' correlation, at the one k-point (½, ½, 0).", "known_error": "It wasn't checked on this sort of defect, and was no nearer than r²SCAN to other guests' measured barriers. Another k-point moved its change by up to 0.24 eV in a test with a small gap, and by 0.03 or less in four others.", "barrier_eV": 0.68, "each_run_with_its_scf": ["19.8 minutes on 32 vCPUs, with 18 GiB", "16.6 minutes on 32 vCPUs, with 19 GiB"]}, {"method": "RPA+ on HSE06's orbitals", "program": "dft", "how": "HSE06's value, plus the change from HSE06 to exact exchange with random-phase correlation and a local short-range correction, evaluated once on HSE06's orbitals. That is for the whole cell of 64 sites at 500 eV, without the cores' correlation, at the one k-point (½, ½, 0).", "known_error": "It wasn't checked on this sort of defect, and was no nearer than r²SCAN to other guests' measured barriers. Other k-points moved its change by up to 0.05 eV in five hops in Si and Ge.", "barrier_eV": 0.69, "each_run_with_its_scf": ["20.1 minutes on 32 vCPUs, with 24 GiB", "21.5 minutes on 32 vCPUs, with 24 GiB"]}, {"method": "CCSD(T) embedded in RPA+", "program": "dft", "how": "The value in RPA+ on HSE06's orbitals, plus the change when coupled cluster with singles, doubles and perturbative triples replaces it for a region around the defect, in the same cell and at the same k-point. It keeps about 8 to 11 virtual natural orbitals for each occupied one, with an MP2 correction for more. The rest of the crystal stays in RPA+.", "known_error": "It wasn't checked on this sort of defect, and was no nearer than r²SCAN to other guests' measured barriers. A larger region or more virtual orbitals moved it by up to 0.03 eV in five simple closed-shell hops.", "why_null": "It wasn't run, since a region of whole shells, with all the nearest neighbours of the atoms that change, would have over about 48 occupied orbitals, the limit that was set for these machines' memory.", "barrier_eV": null}], "structures": {"about": "r²SCAN's places in the smaller cell, in Å, of the atoms near the change, at the minimum and then at the saddle, where like atoms are paired by nearness. The saddle needn't lie beside the minimum, so the arrows needn't show a single hop, and an atom's periodic image may be nearer to the guest than the place that is shown.", "unit_cell_ang": [[5.389, 0.0, 0.0], [0.0, 5.389, 0.0], [0.0, 0.0, 5.389]], "supercell_ang": [[0.0, -10.778, 0.0], [-10.778, 0.0, 0.0], [0.0, 0.0, -10.778]], "atoms": ["Hf 0.00 0.00 0.00 → 0.40 0.39 -0.07", "S -2.67 -2.67 2.68 → -2.44 -2.44 2.39", "Zn -1.44 -1.44 1.44 → -1.29 -1.30 0.93", "Zn -0.91 -3.75 3.75 → -0.92 -3.67 3.66", "Zn -3.75 -0.91 3.75 → -3.67 -0.92 3.66", "Zn -3.75 -3.75 0.91 → -3.71 -3.72 0.92", "S 0.59 0.59 2.32 → 0.40 0.39 2.31", "S 0.59 -2.32 -0.59 → 0.55 -2.29 -0.43", "S -2.32 0.59 -0.59 → -2.29 0.55 -0.43", "Zn 1.97 1.97 1.01 → 2.09 2.09 0.92", "S 0.39 3.04 -0.39 → 0.25 3.09 -0.43", "S 3.04 0.39 -0.39 → 3.09 0.25 -0.43", "Zn -1.01 1.97 -1.97 → -1.15 1.95 -1.95", "Zn 1.97 -1.01 -1.97 → 1.96 -1.15 -1.95", "S 0.39 0.39 -3.04 → 0.40 0.40 -2.97"]}, "run_times": ["r²SCAN single point, in the DFT code, 2 runs (65 atoms): 20 to 22 s each on 16 vCPUs (AMD EPYC).", "HSE06 single point, in the DFT code, 2 runs (65 atoms): 121 to 124 s each on 16 vCPUs (AMD EPYC).", "RPA+ single point on r²SCAN's orbitals, in the DFT code, 2 runs (65 atoms): 995 to 1,191 s each on 32 vCPUs (AMD EPYC).", "RPA+ single point on HSE06's orbitals, in the DFT code, 2 runs (65 atoms): 1,206 to 1,292 s each on 32 vCPUs (AMD EPYC)."]}